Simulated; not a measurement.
{"material": "amorphous Al₅₃Y₃₉Si₈ oxide", "family": "amorphous high-κ oxides", "design": {"base": "Al", "second": "Y", "second_percent": 39, "third": "Si", "third_percent": 8, "fourth": null, "fourth_percent": 0, "nitrogen": 0}, "nominal_atomic_percent": {"Al": 20.87, "O": 60.63, "Si": 3.15, "Y": 15.35}, "method": "One cell of this glass, which learned potentials quenched from the melt and DFT then relaxed. One cell's values scatter about the glass's. Springs kept the hot anions from pairing. So fast a quench leaves more disorder than a real glass has, and the composition may really crystallise or unmix. VASP then calculated the cells in r²SCAN+rVV10 at one k-point, without spin. A cell counts as relaxed if no force is over 0.15 eV/Å. A learned potential proposes how the ions follow a strain or a field, and directions in which it slides are pinned. That can leave one cell's modulus a fifth too high. The moduli are Voigt's averages, an upper bound. Neighbours are counted within 1.32 times the cation's usual distance to its three nearest anions, and their means are over the cations. The mean bond length averages each kind of bond's median. The formation energy is from the elements' crystals and molecules, whose runs had their own cutoff and k-meshes, with no correction. The electrons' responses are plain r²SCAN's. The spectrum is of independent electrons on a finer mesh, with the empty bands raised by HSE06's shift. Tauc's line is fitted where α is 30,000 to 200,000 per cm, and no gap is given where it ends well below the cells' lowest transitions. The index is at 633 nm, from ε∞ in a finite field, with that spectrum's dispersion.", "check_against_measurements": {"summary": "Against measurements on dense films and bulk glasses of oxides and oxynitrides, this method's mean error, and its root-mean-square error in a change, were: density 1% low and 5% (45 cases); Young's modulus 18% low and 21% (29 cases); index 1% high and 3% (34 cases); dielectric constant κ 3% low and 37% (76 cases); Tauc gap 13% low and 23% (31 cases, and 1 with no value). Over amorphous materials of all sorts, they were 1% high and 2% for 50 bond lengths, and 1% high and 13% for 53 coordination numbers. No formation energy or thermal conductivity was compared.", "properties": {"density": {"bar": "met", "least_change_taken_as_resolved": "12%"}, "Young's modulus": {"bar": "missed, with an error in a change of 21% (23% among films), against a bar of 11% and 64% for predicting no change", "least_change_taken_as_resolved": "26%"}, "refractive index": {"bar": "missed, with an error in a change of 4.1% among films, against a bar of 3.5% and 19% for predicting no change", "least_change_taken_as_resolved": "7%"}, "dielectric constant κ": {"bar": "missed, with an error in a change of 37% (45% among films), against a bar of 15% and 90% for predicting no change", "least_change_taken_as_resolved": "57%"}, "Tauc gap": {"bar": "missed, with an error in a change of 23%, against a bar of 9% and 39% for predicting no change", "least_change_taken_as_resolved": "26%"}, "mean bond length": {"bar": "missed, with an error in a change of 2.7% among films, against a bar of 2% and 22% for predicting no change", "least_change_taken_as_resolved": "4%"}, "mean coordination number": {"bar": "missed, with an error in a change of 13% (15% among films), against a bar of 10% and 69% for predicting no change", "least_change_taken_as_resolved": "17%"}}}, "atoms_in_the_cell": {"Al": 21, "O": 60, "Si": 3, "Y": 15}, "density_g_per_cm3": 4.072, "youngs_modulus_gpa": 132.71, "mean_coordination": 5.333, "mean_bond_length_angstrom": 2.05, "formation_energy_ev_per_atom": -3.47, "static_dielectric_constant": 12.476, "refractive_index": 1.803, "tauc_gap_ev": 5.722, "bulk_modulus_gpa": 117.334, "shear_modulus_gpa": 50.595, "electronic_dielectric_constant": 3.186, "hse06_gap_between_levels_at_gamma_ev": 5.197, "failures": [], "structure_from_the_learned_potential": {"cubic_cell_side_angstrom": 10.64, "positions_angstrom": {"Al": [[2.926, 3.015, 10.535], [2.065, 0.638, 8.595], [8.343, 8.628, 6.118], [0.945, 4.525, 5.373], [10.369, 1.304, 1.546], [7.245, 1.904, 1.3], [6.743, 4.094, 3.852], [10.082, 3.117, 7.106], [5.907, 2.563, 9.484], [6.279, 9.48, 8.068], [4.009, 0.015, 6.812], [3.993, 8.485, 4.463], [1.632, 6.407, 9.932], [9.007, 5.472, 4.704], [1.484, 3.95, 8.555], [0.328, 9.709, 6.496], [9.877, 3.507, 10.605], [4.738, 7.371, 9.898], [4.891, 2.951, 6.422], [7.359, 1.248, 7.127], [3.222, 6.922, 1.924]], "O": [[0.561, 2.706, 0.912], [5.625, 8.829, 9.564], [9.455, 1.404, 3.109], [9.899, 4.747, 6.273], [5.544, 3.045, 4.748], [3.348, 9.369, 5.809], [7.096, 3.839, 9.824], [6.039, 2.401, 7.68], [7.381, 0.081, 8.507], [5.646, 5.406, 3.232], [4.709, 7.091, 5.362], [10.45, 8.271, 2.398], [0.039, 7.408, 9.855], [6.964, 8.152, 7.145], [9.988, 4.978, 0.856], [7.229, 5.367, 5.218], [0.091, 5.372, 3.944], [2.788, 7.75, 3.416], [3.132, 2.202, 1.404], [0.879, 10.516, 9.601], [5.596, 5.99, 9.134], [8.455, 6.284, 3.162], [10.368, 3.638, 8.903], [0.071, 9.775, 4.765], [1.397, 5.739, 8.202], [7.754, 1.355, 5.3], [1.962, 3.533, 4.19], [5.781, 10.537, 6.598], [9.737, 10.405, 0.858], [2.044, 4.587, 10.299], [3.375, 10.12, 1.173], [2.255, 2.345, 9.059], [3.51, 0.797, 3.567], [1.796, 6.998, 0.98], [2.063, 5.927, 5.462], [3.612, 10.511, 8.457], [10.268, 2.248, 5.426], [6.648, 3.307, 2.165], [8.482, 3.626, 4.097], [3.74, 1.634, 6.157], [4.56, 3.453, 10.153], [9.28, 7.178, 5.646], [3.285, 5.179, 2.229], [7.234, 6.049, 0.405], [7.476, 8.523, 1.794], [0.993, 8.092, 6.722], [1.244, 0.491, 2.242], [8.061, 5.853, 8.356], [4.445, 4.623, 6.642], [9.411, 9.46, 7.297], [1.281, 0.452, 6.99], [8.844, 2.114, 0.457], [4.705, 7.245, 1.027], [8.91, 1.923, 7.699], [6.936, 0.547, 2.423], [6.198, 1.273, 0.015], [3.122, 7.291, 9.277], [1.292, 3.409, 6.833], [7.639, 9.186, 4.638], [5.184, 9.187, 3.41]], "Si": [[7.123, 5.433, 9.574], [8.972, 2.139, 4.485], [2.874, 0.75, 2.07]], "Y": [[5.412, 4.793, 1.144], [6.675, 7.384, 3.559], [2.846, 7.158, 7.062], [9.379, 0.338, 9.286], [0.659, 7.603, 4.343], [8.948, 9.805, 2.988], [5.711, 9.747, 1.074], [1.791, 1.464, 5.015], [5.765, 0.562, 4.269], [3.822, 4.961, 4.452], [6.191, 6.087, 6.86], [1.154, 4.468, 2.113], [10.069, 6.667, 7.771], [1.084, 9.197, 0.729], [9.11, 6.918, 1.195]]}}, "structure_relaxed_by_dft": {"cubic_cell_side_angstrom": 10.629, "positions_angstrom": {"Al": [[2.929, 3.018, 10.516], [2.068, 0.64, 8.587], [8.323, 8.616, 6.115], [0.931, 4.504, 5.361], [10.355, 1.306, 1.546], [7.235, 1.898, 1.302], [6.732, 4.092, 3.848], [10.07, 3.112, 7.097], [5.908, 2.556, 9.468], [6.276, 9.474, 8.07], [4.016, 0.033, 6.8], [3.987, 8.479, 4.458], [1.633, 6.399, 9.919], [8.995, 5.471, 4.699], [1.481, 3.943, 8.54], [0.331, 9.696, 6.501], [9.852, 3.499, 10.587], [4.733, 7.363, 9.892], [4.884, 2.955, 6.421], [7.353, 1.239, 7.113], [3.213, 6.911, 1.928]], "O": [[0.557, 2.7, 0.895], [5.63, 8.816, 9.563], [9.435, 1.409, 3.1], [9.88, 4.744, 6.26], [5.541, 3.045, 4.751], [3.357, 9.378, 5.8], [7.103, 3.83, 9.802], [6.04, 2.401, 7.666], [7.388, 0.079, 8.499], [5.635, 5.401, 3.229], [4.693, 7.08, 5.365], [10.453, 8.263, 2.4], [0.044, 7.404, 9.844], [6.941, 8.142, 7.137], [9.974, 4.973, 0.844], [7.214, 5.377, 5.205], [0.086, 5.359, 3.934], [2.786, 7.734, 3.418], [3.129, 2.212, 1.399], [0.89, 10.501, 9.593], [5.588, 5.982, 9.132], [8.451, 6.282, 3.156], [10.356, 3.627, 8.893], [0.071, 9.782, 4.77], [1.398, 5.729, 8.196], [7.75, 1.348, 5.292], [1.949, 3.516, 4.178], [5.789, 10.539, 6.598], [9.736, 10.39, 0.86], [2.044, 4.583, 10.288], [3.358, 10.109, 1.17], [2.246, 2.343, 9.05], [3.524, 0.797, 3.561], [1.786, 6.979, 0.983], [2.049, 5.907, 5.457], [3.629, 10.525, 8.45], [10.263, 2.259, 5.41], [6.643, 3.304, 2.164], [8.466, 3.63, 4.098], [3.732, 1.646, 6.152], [4.561, 3.453, 10.127], [9.268, 7.176, 5.632], [3.282, 5.168, 2.228], [7.219, 6.041, 0.419], [7.477, 8.518, 1.785], [1.009, 8.085, 6.71], [1.241, 0.514, 2.26], [8.06, 5.865, 8.357], [4.432, 4.626, 6.646], [9.408, 9.415, 7.305], [1.275, 0.456, 6.991], [8.831, 2.102, 0.461], [4.693, 7.235, 1.029], [8.906, 1.912, 7.677], [6.932, 0.543, 2.423], [6.187, 1.27, 0.016], [3.117, 7.292, 9.267], [1.286, 3.406, 6.824], [7.619, 9.182, 4.637], [5.177, 9.168, 3.391]], "Si": [[7.119, 5.432, 9.572], [8.96, 2.141, 4.479], [2.87, 0.758, 2.069]], "Y": [[5.392, 4.786, 1.147], [6.668, 7.375, 3.548], [2.855, 7.124, 7.048], [9.377, 0.337, 9.282], [0.654, 7.593, 4.342], [8.947, 9.789, 2.99], [5.7, 9.731, 1.08], [1.779, 1.447, 4.993], [5.766, 0.552, 4.264], [3.807, 4.943, 4.446], [6.172, 6.075, 6.854], [1.152, 4.461, 2.103], [10.063, 6.68, 7.763], [1.089, 9.185, 0.727], [9.107, 6.918, 1.19]]}}, "run_times": ["melt and quench on the learned potential PET-MAD-S 1.6 (with VASP's single points, to correct its pressure), 6 runs (99 to 102 atoms): 4,190 to 6,581 s each on 4 vCPUs (AMD EPYC).", "r²SCAN+rVV10 relaxation in VASP, 6 runs (99 to 102 atoms): 273 to 802 s each on 16 vCPUs (AMD EPYC, Intel Xeon).", "r²SCAN response to a field in VASP, 4 runs (99 atoms): 896 to 1,174 s each on 16 vCPUs (AMD EPYC, Intel Xeon).", "r²SCAN+rVV10 force constants in VASP, 4 runs (99 atoms): 344 to 936 s each on 16 vCPUs (AMD EPYC, Intel Xeon).", "r²SCAN+rVV10 elastic constants in VASP, 6 runs (99 to 102 atoms): 558 to 1,536 s each on 16 vCPUs (AMD EPYC).", "HSE06 levels in VASP, 4 runs (99 atoms): 127 to 253 s each on 16 vCPUs (AMD EPYC).", "r²SCAN optical spectrum in VASP, 4 runs (99 atoms): 416 to 869 s each on 16 vCPUs (AMD EPYC, Intel Xeon)."]}